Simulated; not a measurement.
{"formula": "Sr2SnO4", "space_group": "Cmce", "property": "point defect", "of": {"defect": "interstitial H"}, "method": {"name": "HSE06 supercell at one k-point, with the atoms held where r²SCAN left them after a search in PBEsol, and corrected for its size", "program": "VASP 6.6.1, with our DFT code for the band gap and the permittivities, and pydefect 0.10.1 for the correction", "known_error": "Hydrogen's levels were 0.09 eV from measured ones on average in eight semiconductors, though in wide gaps it came out deep where a shallow state is also seen."}, "notes": ["Charges from +1 to −1 were calculated, in a supercell of 84 atoms whose images lie 11.6 Å apart. There, at one mean-value k-point, away from Γ, VASP relaxed twelve defect structures with PBEsol, and then, with r²SCAN, the best at each charge that the defect held. A relaxation stops, often at its first step in the second functional, once it is predicted to gain under 4 meV more in the first or 8 meV in the second, and that gain is counted. One that runs out of steps may have up to 50 meV left. The size correction (after Kumagai and Oba) uses a static permittivity of 11 to 28 by axis.", "VASP then ran HSE06 on four of the defect's structures and on the perfect cell, with the atoms held. Those are the states that were stable in r²SCAN or might become so, and the hybrid hasn't tested any other charge. The valence-band top is the perfect cell's highest level, moved by r²SCAN's step from its k-point to the true top, and the gap of 4.6 eV is HSE06's by our DFT code. These values leave out spin–orbit coupling, which hardly changes the ground state's gap.", "Only its likeliest places were calculated, so a lower one may have been missed. Only the nearest neighbours are listed, so longer bonds may be left out.", "The remaining notes are on the crystal's structure and ground state.", "The gap in r²SCAN is typically 20 to 30% too narrow, by our tests."], "caution": "Some of these results are doubtful; see the notes after them.", "values": {"host_band_gap_eV": 4.61, "stable_charges": [1, -1], "transition_levels": [{"charges": "+1/-1", "above_valence_band_eV": 3.72, "below_conduction_band_eV": 0.89}]}, "structure": {"cell": {"a": 5.719, "b": 12.534, "c": 5.806}, "sites": [["Sr", "8f", 0, 0.1469, 0.4873], ["Sn", "4a", 0, 0, 0], ["O", "8e", 0.25, 0.4834, 0.25], ["O", "8f", 0, 0.1628, 0.0466]], "relaxed_in": "r²SCAN", "starting_structure": "a calculated one from the Materials Project"}, "ground_state": {"method": "r²SCAN", "program": "our DFT code", "energy_above_hull_meV_per_atom": 0, "magnetic_order": "none"}, "notes_on_the_results": {"notes": ["As the Fermi level rises through the gap, the defect's charge goes from +1 to −1. (+1/−1) lies 3.72 eV above the valence-band top and 0.89 eV below the conduction-band bottom. It takes more than one electron at once (negative U), and there the charge 0 lies 0.87 eV higher by a hydrogen-like estimate.", "Counting from the valence-band top, the study from r²SCAN's energies, in the same gap, has (+1/−1) at 3.66 eV.", "At a charge of +1, it has 1 O at 1.02 Å. At a charge of −1, it has 4 Sr at 2.34 Å and 4 O at 2.59 to 2.69 Å.", "HSE06 often makes so wide a gap too narrow, by a few tenths of an eV or, in the widest, by over 2 eV, so levels may lie further from one edge or both than is given, and one just inside the true gap may be missed.", "Another form of this crystal is 1 meV per atom lower, so this one may be unstable to a distortion that this supercell can't hold."]}, "run_times": {"this_property": ["Our DFT code, r²SCAN single point (14 atoms, 48 k-points): 7 s on 4 vCPUs (AMD EPYC).", "Our DFT code, HSE06 single point with band energies (14 atoms, 36 k-points, bands at 1 k-point): 25 s on 16 vCPUs (AMD EPYC).", "Our DFT code, r²SCAN single point with band energies (14 atoms, 90 k-points, bands at 4 k-points): 12 s on 4 vCPUs (AMD EPYC).", "Our DFT code, r²SCAN DFPT Γ-point phonons, permittivity and Born charges with their ground state (14 atoms, 48 k-points, further k-points of its own for the field's response): 28 s on 16 vCPUs (AMD EPYC).", "pydefect, finite-size charge corrections, 20 runs: 2 to 4 s each on 4 vCPUs, summing to 53 s.", "Its runs, timed or not, include those on the perfect crystal, and the semilocal search for the defect's structures."]}}